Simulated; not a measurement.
{"formula": "CuNbSe2", "space_group": "P2_1/m", "property": "electric field gradients and quadrupole couplings", "method": {"name": "r²SCAN", "program": "dft", "known_error": "In our tests on 74 crystals, 83 quadrupole couplings of various elements lay typically 10% from the measured ones, and within 25% four times in five, though small ones can be far off."}, "notes": ["The gradients are for atoms at rest. Vzz is the tensor's principal value of largest size. A coupling is the size of eQVzz/h, for the isotope's tabulated quadrupole moment Q (Stone, IAEA, INDC(NDS)-0833, 2021). A site's number counts its element's sites in the structure's order.", "The remaining notes are on the crystal's structure and ground state.", "r²SCAN puts Cu's and Ag's filled d levels too high, so such a compound's gap is typically 0.6 to 1.1 eV too narrow, and can close."], "caution": "Some of these results are doubtful; see the notes after them.", "values": {"sites": {"Cu": {"Vzz_1e21_V_per_m2": 1.98, "asymmetry": 0.84, "Vzz_axis": "at 81° to its shortest bond (to Se)", "isotope": "63Cu", "quadrupole_coupling_size_MHz": 10.5, "highest_NQR_line_MHz": 5.83}, "Nb": {"Vzz_1e21_V_per_m2": -3.13, "asymmetry": 0.3, "isotope": "93Nb", "quadrupole_coupling_size_MHz": 24.2, "highest_NQR_line_MHz": 4.0}, "Se1": {"Vzz_1e21_V_per_m2": 6.71, "asymmetry": 0.24}, "Se2": {"Vzz_1e21_V_per_m2": 9.16, "asymmetry": 0.75}}}, "structure": {"cell": {"a": 6.372, "b": 3.612, "c": 6.865, "beta": 106.72}, "sites": [["Cu", "2e", 0.1241, 0.25, 0.0835], ["Nb", "2e", 0.319, 0.25, 0.5069], ["Se", "2e", 0.5165, 0.25, 0.2224], ["Se", "2e", 0.9847, 0.25, 0.7101]], "relaxed_in": "r²SCAN", "starting_structure": "a calculated one from the Alexandria database"}, "ground_state": {"method": "r²SCAN", "program": "dft", "energy_above_hull_meV_per_atom": 64, "magnetic_order": "none"}, "notes_on_the_results": {"notes": ["By Löwdin's projections, Cu's d orbitals hold 9.78 electrons, and dxy + dx²−y² − (dxz + dyz)/2 − dz² is +0.04, with z along the axis of Vzz. These counts move charge from anions to cations, so they compare only between sites with like neighbours, and to about 0.03 electron. A positive imbalance makes Vzz more positive, but uneven p orbitals, which aren't counted, often outweigh it.", "At Nb, Se1 and Se2, a coarser mesh of k-points may change the gradient by up to a quarter, or by 0.04 × 10²¹ V/m² where it is small.", "Where the asymmetry is near 1, Vzz's sign and axis say little."]}, "run_times": {"this_property": ["r²SCAN single point with electric field gradients, 2 runs (8 atoms): 20 s (1,232 k-points) and 38 s (2,640 k-points) on 16 vCPUs (Intel Xeon).", "r²SCAN single point (8 atoms, 560 k-points): 10 s on 16 vCPUs (AMD EPYC).", "Together these used 18 vCPU-minutes."]}}